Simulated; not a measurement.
{"guest": "Ti", "face": "Rh(211)", "about": "Ti in place of Rh, from the face inwards. That bears on whether it gathers at the face of a growing film of Rh, or is buried in it. The face was cut from the crystal with a = 3.81 Å. It has (111) terraces three atoms wide, between (100) steps. In r²SCAN+rVV10 a thinner clean slab has a lower magnetic state, which isn't used.", "method": "Plane-wave PAW DFT in VASP 6.6.1, with its usual datasets at 450 eV. rev-vdW-DF2 made the structures, from the proposals of the learned potential PET-MAD. RPBE, BEEF-vdW and r²SCAN+rVV10 are single points on those, with all lengths scaled to each one's own lattice. The face is an ideal one, in a small cell with no other defect, and energies are electronic unless they say otherwise. The slab is Rh56, 10.0 Å thick with its lowest 16 atoms held, in a cell of 0.71 nm² by 23.6 Å. Its k-mesh is 3×3 for structures and 4×4 shifted for energies, which are extrapolated from a Gaussian smearing of 0.2 eV, and have a dipole correction. The slab's runs have no spin, and each state was tested for a magnet from one start in rev-vdW-DF2. Against rev-vdW-DF2's, lengths are +1.2% in RPBE, +1.2% in BEEF-vdW, -0.3% in r²SCAN+rVV10. The guest is counted from solid Ti, and the atom that it replaces from solid Rh.", "search": "One Rh atom was replaced in each of 4 of its planes. At each site, PET-MAD relaxed 32 starts up to 1.5 Å off the site, and DFT the lowest one or two that stayed within 2.4 Å of it and left the other atoms on theirs. Any structure in which whole planes of the film had slid was set aside, even if lower, since these values are for the unfaulted film. The guest may be lower between the atoms, on top of the face, or where a neighbour has filled the site, none of which is sought here, and nor is any barrier.", "known_errors": ["Our check against measurements, mostly quoted ones, had only lone atoms in pure metals, with no halogen and only two on a lattice site. It added the interstitials' zero-point energies. For the deepest H's energy against the enthalpy of solution in the bulk, in 14 cases (H), rev-vdW-DF2 was off by a mean 0.11 eV (24% of their mean size), and by 21% in the changes between them, which met our mark. The first figure is 42% in RPBE, 52% in BEEF-vdW and 23% in r²SCAN+rVV10. For the face's state against the deepest, beside the enthalpy of segregation, in 15 cases (C, S, Si and H), rev-vdW-DF2 was off by a mean 0.29 eV (23% of their mean size), and by 56% in the changes between them, which missed our mark. The first figure is 25% in RPBE, 25% in BEEF-vdW and 30% in r²SCAN+rVV10. Those on a lattice site were off by 0.70 eV (50%) and 0.75 eV (79%), against measurements that we had marked beforehand as weak.", "In random samples, the differences between a case's states and tops moved by a mean 0.01 eV (1% of their mean size) and at most 0.10 eV, in 174 cases, with two more k-points each way in rev-vdW-DF2. Lone atoms' formation energies then moved by a mean 0.01 eV (1% of their mean size) and at most 0.14 eV, in 171 cases. The Bader charges' grid wasn't tested.", "Our DFT code, a second code with its own datasets, differed on the energies between states and tops by a mean 0.02 eV (1% of their mean size) and at most 0.14 eV, in 122 cases, and in r²SCAN+rVV10 by a mean 0.02 eV (1% of their mean size) and at most 0.15 eV, in 122 cases. It didn't repeat the formation energies.", "On lattice sites, a larger slab moved those differences in rev-vdW-DF2 by a mean 0.11 eV (13% of their mean size) and at most 0.53 eV, in 18 cases, and the formation energies by a mean 0.09 eV (5% of their mean size) and at most 0.59 eV, in 20 cases.", "Between the atoms, a larger slab moved those differences in rev-vdW-DF2 by a mean 0.08 eV (4% of their mean size) and at most 0.37 eV, in 9 cases, and the formation energies by a mean 0.05 eV (4% of their mean size) and at most 0.20 eV, in 9 cases.", "With three times the starts, on the same potential, 1 of 119 states and 1 of 15 tops were new or over 0.05 eV lower."], "sites": [{"site_under_the_outermost_atoms_Å": 0.0, "the_guest_lies": "in the site", "formation_energy_eV": {"rev-vdW-DF2": -2.18, "RPBE": -1.95, "BEEF-vdW": -1.97, "r²SCAN+rVV10": -2.28, "range": "0.33 eV, 16% of their mean size", "signs": "agree"}, "energy_over_that_at_4.5_Å_eV": {"rev-vdW-DF2": 0.07, "RPBE": 0.23, "BEEF-vdW": 0.24, "r²SCAN+rVV10": 0.09, "range": "0.17 eV, 108% of their mean size", "signs": "agree"}, "in_rev-vdW-DF2": {"move_off_the_site_Å": 0.11, "height_over_the_clean_face's_outermost_atoms_Å": -0.05, "nearest_neighbours_Å": {"Rh": [2.5, 2.52, 2.52, 2.7, 2.7, 2.71, 2.71]}, "bader_charge_e": 1.26, "largest_move_of_a_film_atom_Å": 0.05, "it_and_its_neighbours_Å": "Ti 0.00 0.00 -0.05; Rh 1.66 -1.35 -1.34; Rh -0.88 -1.00 -2.19; Rh 0.81 1.06 -2.19; Rh -2.58 0.40 -0.71; Rh -0.91 2.45 -0.71; Rh -1.81 -2.02 0.02; Rh 1.62 2.17 0.02"}}, {"site_under_the_outermost_atoms_Å": 0.7, "the_guest_lies": "in the site", "formation_energy_eV": {"rev-vdW-DF2": -2.48, "RPBE": -2.32, "BEEF-vdW": -2.34, "r²SCAN+rVV10": -2.62, "range": "0.30 eV, 12% of their mean size", "signs": "agree"}, "energy_over_that_at_4.5_Å_eV": {"rev-vdW-DF2": -0.23, "RPBE": -0.14, "BEEF-vdW": -0.12, "r²SCAN+rVV10": -0.25, "range": "0.13 eV, 70% of their mean size", "signs": "agree"}, "in_rev-vdW-DF2": {"move_off_the_site_Å": 0.05, "height_over_the_clean_face's_outermost_atoms_Å": -0.7, "nearest_neighbours_Å": {"Rh": [2.56, 2.56, 2.62, 2.62, 2.64, 2.71, 2.71, 2.71, 2.71]}, "bader_charge_e": 1.35, "largest_move_of_a_film_atom_Å": 0.05, "it_and_its_neighbours_Å": "Ti 0.00 0.00 -0.70; Rh 0.75 -2.33 0.02; Rh 2.44 -0.27 0.02; Rh 0.79 1.07 -2.96; Rh -0.89 -0.99 -2.96; Rh 1.67 -1.36 -2.23; Rh 1.67 2.12 -0.71; Rh -1.75 -2.07 -0.71; Rh -2.59 0.39 -1.40; Rh -0.90 2.46 -1.40"}}, {"site_under_the_outermost_atoms_Å": 2.2, "the_guest_lies": "in the site", "formation_energy_eV": {"rev-vdW-DF2": -2.73, "RPBE": -2.65, "BEEF-vdW": -2.66, "r²SCAN+rVV10": -2.9, "range": "0.25 eV, 9% of their mean size", "signs": "agree"}, "energy_over_that_at_4.5_Å_eV": {"rev-vdW-DF2": -0.48, "RPBE": -0.47, "BEEF-vdW": -0.45, "r²SCAN+rVV10": -0.52, "range": "0.07 eV, 15% of their mean size", "signs": "agree"}, "in_rev-vdW-DF2": {"move_off_the_site_Å": 0.09, "height_over_the_clean_face's_outermost_atoms_Å": -2.15, "nearest_neighbours_Å": {"Rh": [2.53, 2.53, 2.61, 2.67, 2.67, 2.68, 2.68, 2.71, 2.73, 2.73, 2.74, 2.74]}, "bader_charge_e": 1.41, "largest_move_of_a_film_atom_Å": 0.03, "it_and_its_neighbours_Å": "Ti 0.00 0.00 -2.15; Rh -0.84 -1.04 0.00; Rh 0.85 1.03 0.00; Rh -1.68 1.37 -0.70; Rh -1.65 -2.10 -2.23; Rh 1.73 2.04 -2.23; Rh -2.53 0.34 -3.00; Rh -0.83 2.41 -3.00; Rh 1.71 -1.40 -3.73; Rh 0.89 -2.47 -1.40; Rh 2.60 -0.38 -1.40; Rh -0.83 -1.06 -4.54; Rh 0.87 1.02 -4.54"}}, {"site_under_the_outermost_atoms_Å": 4.5, "the_guest_lies": "in the site", "formation_energy_eV": {"rev-vdW-DF2": -2.25, "RPBE": -2.18, "BEEF-vdW": -2.21, "r²SCAN+rVV10": -2.37, "range": "0.19 eV, 8% of their mean size", "signs": "agree"}, "in_rev-vdW-DF2": {"move_off_the_site_Å": 0.01, "height_over_the_clean_face's_outermost_atoms_Å": -4.55, "nearest_neighbours_Å": {"Rh": [2.66, 2.66, 2.67, 2.67, 2.67, 2.67, 2.67, 2.68, 2.69, 2.69, 2.69, 2.69]}, "bader_charge_e": 1.38, "largest_move_of_a_film_atom_Å": 0.04, "it_and_its_neighbours_Å": "Ti 0.00 0.00 -4.55; Rh -0.82 -1.05 -6.85; Rh 0.86 1.01 -6.85; Rh -0.82 -1.04 -2.23; Rh 0.85 1.02 -2.23; Rh -2.54 0.34 -5.30; Rh -0.84 2.42 -5.30; Rh 1.71 -1.39 -6.06; Rh -1.70 1.39 -3.00; Rh 0.85 -2.42 -3.75; Rh 2.54 -0.35 -3.75; Rh -1.70 -2.09 -4.54; Rh 1.71 2.08 -4.54"}}], "run_times": ["rev-vdW-DF2 single points on a crystal at several volumes in VASP, 2 runs (1 to 2 atoms): 361 to 539 s each on 16 vCPUs (AMD EPYC).", "RPBE single points on a crystal at several volumes in VASP, 2 runs (1 to 2 atoms): 28 to 63 s each on 16 vCPUs (AMD EPYC, Intel Xeon).", "BEEF-vdW single points on a crystal at several volumes in VASP, 2 runs (1 to 2 atoms): 242 to 542 s each on 16 vCPUs (AMD EPYC, Intel Xeon).", "r²SCAN+rVV10 single points on a crystal at several volumes in VASP, 2 runs (1 to 2 atoms): 82 to 160 s each on 16 vCPUs (AMD EPYC).", "a search with the learned potential PET-MAD, 5 runs (56 atoms): 47 to 77 s each on 16 vCPUs (AMD EPYC, Intel Xeon).", "rev-vdW-DF2 relaxation of a slab in VASP, with the learned potential PET-MAD choosing the steps, 6 runs (56 atoms): 1,229 to 1,950 s each on 16 vCPUs (AMD EPYC, Intel Xeon).", "rev-vdW-DF2 single point on a slab in VASP, with Bader's charges by critic2, 5 runs (56 atoms): 820 to 1,709 s each on 16 vCPUs (AMD EPYC).", "RPBE, BEEF-vdW and r²SCAN+rVV10 single points on a slab in VASP, 5 runs (56 atoms): 3,254 to 5,095 s each on 16 vCPUs (AMD EPYC, Intel Xeon).", "rev-vdW-DF2 test for spin in VASP, 5 runs (56 atoms): 3,327 to 11,655 s each on 16 vCPUs (AMD EPYC, Intel Xeon)."]}